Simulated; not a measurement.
{"material": "amorphous SiO₂/largely crystalline HfO₂ with an oxide layer of 75% Ge and 25% Nb", "family": "dipole layers between amorphous silica and largely crystalline hafnia", "design": {"dopant": "Nb", "codopant": "Ge", "share": 75}, "added_cations_1e14_per_cm2": {"Ge": 5.44, "Nb": 1.81}, "method": "Learned potentials made this structure. NEP89 quenched the two films, and PET-MAD relaxed them, and then, with every mass set to 25 u, melted the middle of the stack at 5000 K, held it at 3200 K for 4.5 ps, cooled it to 1400 K in 9 ps and then to 100 K, and relaxed it. r²SCAN at 500 eV (PAW, Γ point, dipole correction) then relaxed it for up to 12 steps, towards 0.12 eV/Å. Atoms tagged 0 stayed where the potentials put them, and those tagged 2 moved as one body. The undoped stacks' and crystalline oxides' values were calculated beforehand in the DFT code, with the same PAW files. A threshold shift is the vacuum step of a blank, which is the same stack with a layer of HfO₂, less this stack's.", "check_against_measurements": "This method missed its check: for six elements, differences between mean shifts were 0.32 V off, where 0.25 was allowed and predicting no change gives 0.44. That supports a large change's direction, and not its size. The other quantities are unchecked. No measured shift was compared for Ge. No measured shift was compared for Nb.", "limits": "There is no silicon channel, gate metal or fixed charge, and the layer was put at the interface by hand. The potentials have no explicit long-range electrostatics. PET-MAD's energies favour large dipoles more than r²SCAN's do, so it probably exaggerates differences between layers. The slab's free faces can set its gap. The melt's height is fixed by an assumed volume for each oxide, which the added thickness mostly repeats.", "note": "This is one small glass. Its step scatters from glass to glass by 0.6 to 1.2 V, depending on the layer, so only the mean of many is a prediction. A state's shares are as the DFT code divides it among the atoms, and another division would give other shares.", "zero_of_the_shifts": "The blank only adds HfO₂ to HfO₂, which should shift nothing, yet its vacuum step lies 0.26 ± 0.05 V from that of the stack with no layer, for an unknown cause. So the zero of these shifts is unsure by about that much, and those from the blank were mostly more negative than the measured ones. This layer's mean shift is negative from the blank and positive from the stack with no layer, so the calculation doesn't show which way it moves a threshold.", "threshold_shift_of_all_cells_V": {"mean": -0.084, "standard_error": 0.078, "cells": 128, "mean_from_the_stack_with_no_layer": 0.18}, "r2SCAN": {"vacuum_step_hafnia_less_silica_eV": -0.832, "slab_gap_eV": 2.649, "highest_filled_state_shares": {"Si": 0.0, "O": 0.96, "Hf": 0.04, "Ge": 0.0, "Nb": 0.0}, "lowest_empty_state_shares": {"Si": 0.0, "O": 0.32, "Hf": 0.04, "Ge": 0.02, "Nb": 0.62}, "threshold_shift_V": -1.251, "largest_force_left_eV_per_angstrom": 0.115, "dopants": {"Ge": {"effective_coordination_number": 3.96, "oxygen_bond_angstrom": 1.752, "share_of_its_oxygens_on_Si": 0.38, "share_of_its_oxygens_on_Hf": 0.52}, "Nb": {"effective_coordination_number": 5.31, "oxygen_bond_angstrom": 1.953, "share_of_its_oxygens_on_Si": 0.18, "share_of_its_oxygens_on_Hf": 0.82}}, "Si_O_Si_bridges": 40, "oxygens_on_one_Si": 16, "O_O_bonds": 0}, "structure_from_the_learned_potentials": {"cell_angstrom": [10.5, 10.5, 29.0], "elements": "Si Si Si O O Si O Si O O O O O Si O Si O Si O O O Si O O Si O O O O O Si Si Si O Si Si O Si O O O O Si O Si O O O O O Si Si O O O Si Si O O O Si O O Si O O O O O O O O Hf O O O Hf O O O O O O O O O O O Hf Hf O O O O Hf O Hf Hf Hf Hf Hf O O O O Hf O Hf O Hf Hf O O O O Hf O O Hf O Hf Hf Hf O O Hf Hf O Hf Hf O O O O Hf O O O O O O O O O O O O Ge Nb O O O Ge Ge O O O Ge O O O Ge O O O O O Ge Nb", "tags": "1000001001111010101000100000111111001100000110100011111111101111011010001222122122122221111112211121212112121222112111222112211122122121112212211111111111111111111111111", "positions_angstrom": [[4.712, 5.545, 11.499], [4.351, 6.326, 8.643], [2.448, 8.462, 7.794], [2.838, 4.144, 5.954], [7.627, 9.33, 5.096], [5.653, 1.527, 7.543], [5.303, 0.568, 8.768], [7.677, 0.293, 5.79], [6.146, 0.677, 6.224], [0.126, 7.376, 12.203], [8.927, 5.36, 11.864], [4.02, 6.316, 10.243], [1.599, 5.116, 15.65], [7.079, 5.138, 5.896], [8.035, 7.8, 11.847], [1.261, 4.443, 6.204], [2.055, 3.928, 10.08], [0.442, 7.311, 6.144], [4.153, 10.03, 10.894], [1.574, 8.473, 6.41], [0.241, 3.421, 5.402], [9.214, 2.897, 5.719], [7.638, 2.748, 10.961], [8.537, 1.519, 5.06], [8.112, 7.9, 5.726], [5.745, 7.101, 8.484], [7.882, 7.853, 7.347], [10.353, 6.924, 7.595], [9.959, 3.673, 9.902], [0.07, 5.614, 18.043], [0.198, 7.401, 9.113], [9.541, 8.419, 11.536], [7.772, 6.299, 11.26], [0.539, 6.018, 9.876], [7.291, 6.694, 8.336], [4.309, 4.074, 6.632], [5.961, 9.622, 12.799], [7.025, 10.103, 13.928], [3.362, 9.729, 8.142], [4.557, 2.524, 6.944], [8.149, 4.062, 5.334], [8.451, 0.153, 7.208], [8.473, 1.536, 8.077], [9.67, 8.33, 9.923], [3.901, 0.193, 9.418], [7.405, 5.312, 7.488], [1.494, 8.358, 9.078], [3.285, 7.091, 7.708], [7.002, 2.208, 8.146], [9.685, 7.836, 5.292], [4.742, 0.106, 12.312], [9.185, 2.46, 10.592], [8.052, 6.365, 9.676], [4.321, 3.957, 11.291], [2.375, 2.414, 12.162], [10.171, 5.91, 12.744], [3.028, 4.398, 15.875], [9.135, 1.245, 9.53], [0.309, 7.968, 16.42], [4.376, 4.826, 8.067], [3.105, 2.968, 10.796], [4.369, 6.231, 12.946], [4.176, 5.474, 15.555], [0.736, 4.503, 9.386], [0.984, 4.418, 7.823], [3.261, 1.671, 9.806], [5.371, 1.638, 12.164], [9.368, 2.627, 7.317], [9.809, 9.91, 12.027], [7.318, 6.586, 5.162], [1.026, 5.926, 5.566], [5.529, 4.662, 5.706], [3.969, 1.159, 18.42], [3.718, 6.248, 22.118], [6.205, 1.001, 23.877], [3.718, 9.747, 22.12], [6.724, 2.411, 19.847], [6.248, 6.248, 21.92], [1.001, 6.244, 21.941], [5.607, 2.301, 18.148], [6.204, 4.499, 23.874], [3.406, 0.994, 23.938], [6.385, 10.164, 17.579], [8.645, 7.996, 23.94], [0.96, 4.494, 23.897], [6.205, 8.004, 23.87], [8.975, 2.741, 22.126], [8.417, 9.422, 14.304], [6.007, 9.604, 19.71], [0.858, 6.228, 19.795], [1.315, 0.534, 16.603], [10.093, 4.459, 20.235], [5.316, 8.049, 15.268], [6.247, 9.755, 21.916], [2.257, 6.245, 23.521], [5.214, 6.212, 18.263], [9.228, 9.756, 19.798], [8.871, 4.431, 18.451], [10.092, 0.992, 22.42], [7.052, 1.52, 16.75], [7.498, 9.746, 23.505], [2.585, 6.771, 18.976], [1.002, 9.746, 21.94], [3.094, 3.052, 14.982], [2.397, 1.628, 19.325], [2.257, 2.743, 23.52], [3.299, 4.017, 17.448], [10.09, 4.492, 22.423], [10.292, 7.984, 20.246], [7.498, 6.245, 23.507], [2.257, 9.745, 23.521], [8.974, 9.744, 22.124], [7.983, 6.15, 18.31], [0.967, 9.967, 14.393], [6.25, 2.744, 21.918], [0.928, 2.737, 19.865], [0.829, 4.738, 12.648], [5.031, 0.98, 20.217], [7.498, 2.742, 23.507], [3.405, 7.995, 23.937], [4.836, 4.497, 22.401], [9.762, 0.366, 13.732], [6.6, 6.36, 19.707], [1.002, 2.739, 21.938], [3.72, 2.746, 22.122], [10.451, 6.03, 16.075], [2.568, 1.178, 14.809], [4.851, 4.594, 20.254], [4.835, 7.999, 22.399], [4.838, 0.997, 22.4], [9.714, 6.083, 14.25], [0.961, 7.996, 23.898], [8.644, 4.492, 23.938], [9.024, 1.277, 15.829], [10.091, 7.995, 22.423], [7.402, 4.324, 19.91], [10.223, 1.054, 20.336], [5.176, 7.907, 20.324], [0.962, 0.997, 23.898], [8.648, 0.992, 23.939], [7.55, 3.708, 13.422], [8.975, 6.244, 22.128], [3.404, 4.496, 23.936], [7.577, 0.56, 19.972], [9.991, 2.12, 12.002], [3.0, 8.929, 15.989], [0.69, 2.029, 14.195], [6.924, 2.388, 12.496], [3.713, 5.255, 18.888], [8.831, 4.577, 16.201], [7.624, 8.416, 19.668], [8.093, 2.483, 18.184], [7.467, 4.359, 15.077], [1.299, 9.265, 15.986], [9.68, 10.273, 17.969], [6.48, 3.094, 15.737], [0.136, 2.735, 17.929], [5.147, 6.448, 14.538], [3.979, 0.819, 16.327], [2.1, 4.462, 19.885], [6.322, 5.652, 11.432], [0.853, 3.02, 12.76], [6.18, 0.126, 15.212], [4.202, 9.629, 18.314], [6.801, 5.926, 14.679], [3.62, 0.215, 13.462], [7.727, 1.01, 13.293], [10.198, 1.225, 17.17], [4.833, 9.515, 16.409]]}, "structure_after_r2SCAN": {"cell_angstrom": [10.5, 10.5, 29.0], "elements": "Si Si Si O O Si O Si O O O O O Si O Si O Si O O O Si O O Si O O O O O Si Si Si O Si Si O Si O O O O Si O Si O O O O O Si Si O O O Si Si O O O Si O O Si O O O O O O O O Hf O O O Hf O O O O O O O O O O O Hf Hf O O O O Hf O Hf Hf Hf Hf Hf O O O O Hf O Hf O Hf Hf O O O O Hf O O Hf O Hf Hf Hf O O Hf Hf O Hf Hf O O O O Hf O O O O O O O O O O O O Ge Nb O O O Ge Ge O O O Ge O O O Ge O O O O O Ge Nb", "tags": "1000001001111010101000100000111111001100000110100011111111101111011010001222122122122221111112211121212112121222112111222112211122122121112212211111111111111111111111111", "positions_angstrom": [[4.557, 5.375, 11.483], [4.351, 6.326, 8.643], [2.448, 8.462, 7.794], [2.838, 4.144, 5.954], [7.627, 9.33, 5.096], [5.653, 1.527, 7.543], [5.265, 0.609, 8.796], [7.677, 0.293, 5.79], [6.146, 0.677, 6.224], [-0.104, 7.072, 12.394], [8.703, 5.122, 11.944], [3.964, 6.246, 10.234], [1.053, 4.311, 15.836], [7.079, 5.138, 5.896], [7.888, 7.602, 11.862], [1.261, 4.443, 6.204], [1.814, 3.767, 10.132], [0.442, 7.311, 6.144], [3.993, 9.897, 10.828], [1.574, 8.473, 6.41], [0.241, 3.421, 5.402], [9.214, 2.897, 5.719], [7.441, 2.517, 11.029], [8.537, 1.519, 5.06], [8.112, 7.9, 5.726], [5.745, 7.101, 8.484], [7.882, 7.853, 7.347], [10.353, 6.924, 7.595], [9.726, 3.669, 9.872], [-0.49, 4.974, 18.242], [0.206, 7.345, 9.138], [9.423, 8.168, 11.644], [7.622, 6.11, 11.273], [0.498, 5.947, 9.876], [7.291, 6.694, 8.336], [4.309, 4.074, 6.632], [5.617, 9.321, 12.813], [6.677, 9.72, 13.97], [3.362, 9.729, 8.142], [4.557, 2.524, 6.944], [8.149, 4.062, 5.334], [8.451, 0.153, 7.208], [8.473, 1.536, 8.077], [9.678, 8.183, 10.04], [3.853, 0.175, 9.407], [7.405, 5.312, 7.488], [1.481, 8.33, 9.073], [3.285, 7.091, 7.708], [7.002, 2.208, 8.146], [9.685, 7.836, 5.292], [4.452, -0.137, 12.322], [9.019, 2.422, 10.626], [7.964, 6.263, 9.702], [4.147, 3.809, 11.238], [2.205, 2.244, 12.171], [9.909, 5.601, 12.928], [2.558, 3.725, 15.97], [9.078, 1.223, 9.537], [0.142, 7.274, 16.652], [4.376, 4.826, 8.067], [2.9, 2.836, 10.819], [4.141, 5.916, 12.97], [3.538, 4.91, 15.486], [0.578, 4.422, 9.376], [0.984, 4.418, 7.823], [3.132, 1.592, 9.789], [5.106, 1.385, 12.227], [9.368, 2.627, 7.317], [9.627, 9.669, 12.149], [7.318, 6.586, 5.162], [1.026, 5.926, 5.566], [5.529, 4.662, 5.706], [3.491, 0.464, 18.597], [3.148, 5.449, 22.307], [5.635, 0.203, 24.066], [3.148, 8.949, 22.308], [6.23, 1.657, 20.064], [5.678, 5.45, 22.109], [0.43, 5.445, 22.13], [5.106, 1.667, 18.372], [5.634, 3.701, 24.063], [2.836, 0.196, 24.126], [5.916, 9.568, 17.737], [8.075, 7.197, 24.129], [0.39, 3.696, 24.086], [5.635, 7.206, 24.059], [8.405, 1.942, 22.314], [8.049, 9.001, 14.31], [5.487, 8.834, 19.9], [0.339, 5.48, 19.998], [0.807, -0.09, 16.833], [9.572, 3.697, 20.418], [4.779, 7.445, 15.462], [5.677, 8.956, 22.105], [1.687, 5.446, 23.709], [4.676, 5.46, 18.442], [8.714, 8.995, 19.958], [8.364, 3.715, 18.647], [9.522, 0.194, 22.609], [6.505, 0.951, 16.902], [6.928, 8.948, 23.694], [2.065, 6.035, 19.207], [0.432, 8.948, 22.128], [2.706, 2.38, 15.108], [1.874, 0.897, 19.438], [1.687, 1.945, 23.709], [2.864, 3.386, 17.54], [9.52, 3.694, 22.612], [9.742, 7.208, 20.429], [6.928, 5.447, 23.696], [1.687, 8.947, 23.71], [8.404, 8.945, 22.312], [7.404, 5.386, 18.489], [0.454, 9.431, 14.565], [5.68, 1.946, 22.106], [0.404, 1.968, 20.063], [0.566, 4.422, 12.876], [4.497, 0.207, 20.38], [6.928, 1.944, 23.695], [2.835, 7.196, 24.126], [4.266, 3.699, 22.59], [9.4, 0.003, 13.887], [6.039, 5.571, 19.896], [0.432, 1.941, 22.127], [3.15, 1.948, 22.31], [10.02, 5.38, 16.262], [2.225, 0.472, 14.957], [4.329, 3.836, 20.435], [4.265, 7.2, 22.588], [4.267, 0.199, 22.589], [9.385, 5.724, 14.424], [0.391, 7.198, 24.086], [8.074, 3.694, 24.127], [8.568, 0.722, 15.992], [9.521, 7.197, 22.611], [6.909, 3.562, 20.126], [9.701, 0.269, 20.514], [4.626, 7.15, 20.5], [0.391, 0.198, 24.086], [8.077, 0.193, 24.128], [7.214, 3.36, 13.545], [8.405, 5.446, 22.317], [2.834, 3.698, 24.124], [7.059, -0.207, 20.187], [9.789, 2.024, 12.006], [2.561, 8.764, 15.804], [0.458, 1.494, 14.169], [6.691, 2.068, 12.528], [3.178, 4.514, 19.075], [8.398, 3.974, 16.327], [7.084, 7.664, 19.815], [7.591, 1.755, 18.374], [7.016, 3.814, 15.242], [0.843, 8.712, 16.129], [9.138, 9.557, 18.121], [6.026, 2.528, 15.842], [-0.412, 2.048, 18.162], [4.674, 5.883, 14.655], [3.696, 0.334, 16.497], [1.582, 3.688, 20.04], [6.165, 5.487, 11.442], [0.683, 2.687, 12.879], [5.812, -0.436, 15.303], [3.711, 8.918, 18.338], [6.295, 5.378, 14.994], [3.266, -0.111, 13.414], [7.39, 0.665, 13.397], [9.665, 0.543, 17.377], [4.452, 8.976, 16.516]]}, "run_times": ["melt and quench of 2 cells with the learned potential PET-MAD, 64 runs (169 atoms): 3,325 to 6,371 s each on 4 vCPUs (AMD EPYC, Intel Xeon).", "r²SCAN relaxation, 128 runs (169 atoms): 109 to 1,990 s each on 16 vCPUs (AMD EPYC, Intel Xeon).", "HSE06 single point, 4 runs (169 atoms): 419 to 728 s each on 16 vCPUs (AMD EPYC, Intel Xeon)."]}